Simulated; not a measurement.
{"formula": "C24H18Cu2I2N4O3", "space_group": "C2", "property": "point defect", "of": {"defect": "I vacancy"}, "method": {"name": "r²SCAN+rVV10 supercell at one k-point, searched from several starting structures in PBEsol, corrected for its size, and set against HSE06's band edges", "program": "VASP 6.6.1, with our DFT code for the band edges and the permittivity, and pydefect 0.10.1 for the correction", "known_error": "Seven anion vacancies' levels were 0.6 eV from measured ones on average; formation energies were 0.5 eV off for Schottky and Frenkel pairs, nearly all in halides, and a like calculation of neutral oxygen vacancies was 0.8 eV off."}, "notes": ["Charges from +3 to −1 were calculated, in a supercell of 159 atoms whose images lie 8.8 Å apart. There, at one mean-value k-point, away from Γ, VASP relaxed eleven defect structures with PBEsol, and then, with r²SCAN+rVV10, the best at each charge that the defect held. A relaxation stops, often at its first step in the second functional, once it is predicted to gain under 4 meV more in the first or 8 meV in the second, and that gain is counted. One that runs out of steps may have up to 50 meV left. The size correction (after Kumagai and Oba) uses a static permittivity of 3.8 to 5.5 by axis.", "Only the nearest neighbours are listed, so longer bonds may be left out.", "The remaining notes are on the crystal's structure and ground state.", "r²SCAN binds monovalent Cu in halides too weakly against divalent Cu and the metal, by 0.3 to 0.5 eV for each Cu atom in our tests against measurement. So it makes the real CuCl, CuBr and CuI unstable, and halides with less Cu too stable.", "r²SCAN+rVV10 puts Cu's and Ag's filled d levels too high, so such a compound's gap is typically 0.6 to 1.1 eV too narrow, and can close."], "caution": "Some of these results are doubtful; see the notes after them.", "values": {"stable_charges": null, "transition_levels": null, "formation_energy_with_fermi_level_at_valence_band_top_eV": null, "formation_energy_with_fermi_level_in_mid_gap_eV": null}, "structure": {"cell": {"a": 31.136, "b": 4.059, "c": 8.848, "beta": 98.56}, "sites": [["N", "4c", 0.1059, 0, 0.6187], ["N", "4c", 0.1987, 0.5631, 0.237], ["H", "4c", 0.0077, 0.6583, 0.2894], ["H", "4c", 0.0391, 0.4168, 0.5349], ["H", "4c", 0.0604, 0.1053, 0.0832], ["H", "4c", 0.0897, 0.5744, 0.2151], ["H", "4c", 0.1089, 0.8744, 0.9093], ["H", "4c", 0.1327, 0.8896, 0.6755], ["H", "4c", 0.1492, 0.3613, 0.0828], ["H", "4c", 0.1878, 1.0008, 0.5515], ["H", "4c", 0.2428, 0.7831, 0.4039], ["Cu", "4c", 0.2442, 0.4677, 0.1034], ["C", "4c", 0.0174, 0.4808, 0.7519], ["C", "4c", 0.0237, 0.394, 0.9051], ["C", "4c", 0.044, 0.3507, 0.6544], ["C", "4c", 0.0565, 0.176, 0.9636], ["C", "4c", 0.0774, 0.1353, 0.7117], ["C", "4c", 0.0835, 0.0491, 0.8665], ["C", "4c", 0.0976, 0.9514, 0.465], ["C", "4c", 0.1234, 0.621, 0.2609], ["C", "4c", 0.1338, 0.8024, 0.3951], ["C", "4c", 0.1564, 0.5032, 0.1873], ["C", "4c", 0.1776, 0.8554, 0.4497], ["C", "4c", 0.2086, 0.7339, 0.3674], ["O", "2a", 0, 0.5618, 0], ["O", "4c", 0.0636, 0.0256, 0.3835], ["I", "4c", 0.2013, 0.484, 0.8271]], "relaxed_in": "r²SCAN+rVV10", "starting_structure": "a measured one from the Crystallography Open Database"}, "ground_state": {"method": "r²SCAN+rVV10", "program": "our DFT code", "energy_above_hull_meV_per_atom": 227, "magnetic_order": "none"}, "notes_on_the_results": {"notes": ["The band edges are HSE06's, by our DFT code, 2.4 eV apart. Aligned by the mean electrostatic potential, HSE06's valence-band top lies 0.61 eV below r²SCAN+rVV10's, and its conduction-band bottom 0.32 eV above r²SCAN+rVV10's, whose gap is 1.44 eV with the supercell's settings. These values leave out spin–orbit coupling, which narrows the ground state's gap by 0.04 eV. Unless it is said below, a deep level stays put while those edges move, so its depth changes by that edge's shift.", "The defect's levels aren't settled, since at a charge of +3, +2, 0 and −1 a run didn't finish or didn't settle.", "The study goes on without counting those runs of the defect, so none of the numbers below is settled. That leaves no calculated state at a charge of +3 and +2, though one there may be stable. It may lie far lower, so any formation energy below may be far too high, and any charge beyond those that were calculated is a guess. As the Fermi level rises through the gap, the defect's charge goes from +1 to 0, then −1. (+1/0) lies 1.56 eV above the valence-band top and 0.81 eV below the conduction-band bottom. (0/−1) lies 1.56 eV above the valence-band top and 0.81 eV below the conduction-band bottom.", "At a charge of +1, one Cu atom nearby moves 1.0 Å away from the site, and then has 1 N at 1.94 Å, while 2 other Cu atoms move 0.8 to 0.9 Å away from the site. At a charge of 0, with one unpaired electron and 77% of the atoms' spin on three Cu and two I, one Cu atom nearby moves 1.1 Å, and then has 1 N at 1.99 Å and 1 Cu at 2.41 Å, while one other Cu atom moves 0.6 Å towards the site. At a charge of −1, its 3 nearest Cu (at first 2.61 to 2.71 Å away) move by 0.5 to 0.7 Å inwards, and its 4 nearest H (at first 2.87 to 3.11 Å away) move by up to 0.2 Å outwards and 0.1 Å inwards.", "Formation energy, not settled: 1.36 eV with the Fermi level in mid-gap (0.17 eV at the valence-band top and 0.92 eV at the conduction-band bottom), with a chemical potential, counted from the element at 0 K, of −1.15 eV for I, in equilibrium with elemental C, solid NH₄I from the Materials Project, solid NH₃·H₂O, solid (NH₄)₂CO₃·H₂O from OQMD and solid H₂O from the Materials Project. By these energies the crystal can't form from H₂, I₂, N₂ and O₂ at 1000 K and 1 bar (−0.71 eV for H, −1.06 eV for I, −1.03 eV for N and −1.10 eV for O), so, of the growths that its competing phases allow, the one that needs the least of those gases is taken, whether or not it is the best. These energies put the crystal 227 meV per atom above its competing phases of other formulas, so it is taken as level with them, which narrows the chemical potentials' range or fixes them.", "At a charge of 0 the defect can capture a hole from the valence-band top, which frees 1.56 eV. Its luminescence isn't settled, since its levels aren't, so these numbers are only for information. The atoms then rearrange, by 23.0 amu^½ Å in mass-weighted distance, and give 1.26 eV to phonons, so the emission peaks at 0.30 eV. Of that relaxation, 0.04 eV is the correction for the cell's size, mostly for the ions' polarisation beyond it. The motion and its forces are only those within the cell. An atom moves by 1.5 Å or more, so that distance is too long if a like site lies nearer. By the forces that set off that motion, the phonons' mean energy is 15 meV, and so the Huang–Rhys factor is 85. That makes the band 0.32 eV wide at half its height in the cold, and 0.61 eV at 300 K. The two states' parabolas cross 0.02 eV up, which is the classical barrier to capture without light. Any error in HSE06's gap passes into these energies.", "At a charge of +3, +2, 0 and −1 at least one starting structure didn't settle, or rearranged the whole cell, and is left out.", "The remaining notes are on the crystal's structure and ground state.", "Its volume ends 5% smaller than in the measured structure from which it began. The calculation leaves out thermal and zero-point expansion."]}, "run_times": {"this_property": ["Our DFT code, r²SCAN single point, 2 runs (53 atoms): 20 s (36 k-points) and 31 s (80 k-points) on 16 vCPUs (AMD EPYC).", "Our DFT code, r²SCAN single point with band energies, 2 runs (53 atoms, 36 k-points): 21 s (bands at 10 k-points) and 31 s (bands at 50 k-points) on 16 vCPUs (AMD EPYC).", "Our DFT code, HSE06 single point with band energies (53 atoms, 49 k-points, bands at 1 k-point): 9.3 min on 32 vCPUs (Intel Xeon).", "Our DFT code, r²SCAN single point with band energies (53 atoms, 49 k-points, bands at 4 k-points): 17 s on 16 vCPUs (AMD EPYC).", "Our DFT code, r²SCAN DFPT Γ-point phonons, permittivity and Born charges with their ground state (53 atoms, 48 k-points, further k-points of its own for the field's response): 9.4 min on 16 vCPUs (AMD EPYC).", "pydefect, finite-size charge corrections, 9 runs: 2 to 4 s each on 4 vCPUs, summing to 28 s.", "Its runs, timed or not, include those on the perfect crystal, and any on an element, but not those behind its hull of competing phases."]}}